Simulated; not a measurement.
{"formula": "DyCu(TeO3)2Cl", "space_group": "P2_1/c", "property": "electric field gradients and quadrupole couplings", "method": {"name": "r²SCAN+U (U = 3 eV on Cu)", "program": "our DFT code", "known_error": "In our tests on 74 crystals, none a known magnet or with a U, 83 quadrupole couplings lay typically 10% from the measured ones, but small ones can be far off, and in four salts with nearly degenerate d orbitals Fe's Mössbauer splittings were mostly 1.6 to 3 times too large."}, "notes": ["The gradients are for atoms at rest. Vzz is the tensor's principal value of largest size. A coupling is the size of eQVzz/h, for the isotope's tabulated quadrupole moment Q (Stone, IAEA, INDC(NDS)-0833, 2021). A site's number counts its element's sites in the structure's order.", "Spin–orbit coupling is left out, which can move the gradients at and beside Te. In our tests it moved some heavy elements' by next to nothing, and Bi's in Bi₂Se₃ by over half.", "The gradients are those of the magnetic state, whose order, uneven filling of the orbitals or slight distortion can give a site a gradient or an asymmetry that the structure's symmetry forbids. Where it makes a site's atoms differ, the largest is given. An NQR line leaves out the hyperfine field of that order, which would split it.", "Any hyperfine field from the 4f moments of Dy is left out.", "The remaining notes are on the crystal's structure and ground state.", "Dy is calculated as trivalent, with its 4f electrons held in the core, so their moment and levels are left out. Its PAW file is pslibrary's, regenerated with an added f projector that was set by agreement with VASP.", "In our tests on ten oxides and oxychlorides of divalent Cu, the gap in r²SCAN with a U missed measured ones by 0.4 eV on average, and was from 1.0 too narrow to 0.4 too wide.", "The ground state leaves out spin–orbit coupling, which may narrow its gap.", "r²SCAN+U can choose the wrong magnetic order, or give one to a crystal that really has none."], "caution": "Some of these results are doubtful; see the notes after them.", "structure": {"cell": {"a": 5.392, "b": 14.921, "c": 9.151, "beta": 98.81}, "sites": [["Dy", "4e", 0.2452, 0.0872, 0.4732], ["Cu", "4e", 0.2291, 0.223, 0.1713], ["Te", "4e", 0.2508, 0.6526, 0.7813], ["Te", "4e", 0.2726, 0.5882, 0.2948], ["Cl", "4e", 0.2193, 0.1068, 0.951], ["O", "4e", 0.001, 0.1753, 0.6017], ["O", "4e", 0.0262, 0.6762, 0.225], ["O", "4e", 0.129, 0.5169, 0.1364], ["O", "4e", 0.3763, 0.5449, 0.8725], ["O", "4e", 0.4694, 0.1399, 0.2944], ["O", "4e", 0.4868, 0.2127, 0.5937]], "relaxed_in": "r²SCAN+U (U = 3 eV on Cu)", "starting_structure": "a measured one from the Crystallography Open Database"}, "values": {"sites": {"Dy": {"Vzz_1e21_V_per_m2": null}, "Cu": {"Vzz_1e21_V_per_m2": -14.4, "asymmetry": 0.16, "Vzz_axis": "at 89° to its shortest bond (to O)", "isotope": "63Cu", "quadrupole_coupling_size_MHz": 76.6, "highest_NQR_line_MHz": 38.5}, "Te1": {"Vzz_1e21_V_per_m2": -46.6, "asymmetry": 0.18}, "Te2": {"Vzz_1e21_V_per_m2": -46.6, "asymmetry": 0.15}, "Cl": {"Vzz_1e21_V_per_m2": 2.76, "asymmetry": 0.95, "isotope": "35Cl", "quadrupole_coupling_size_MHz": 5.46, "highest_NQR_line_MHz": 3.12}, "O1": {"Vzz_1e21_V_per_m2": 10.8, "asymmetry": 0.56, "isotope": "17O", "quadrupole_coupling_size_MHz": 6.69, "highest_NQR_line_MHz": 1.9}, "O2": {"Vzz_1e21_V_per_m2": 9.57, "asymmetry": 0.22, "isotope": "17O", "quadrupole_coupling_size_MHz": 5.92, "highest_NQR_line_MHz": 1.76}, "O3": {"Vzz_1e21_V_per_m2": 11.0, "asymmetry": 0.23, "isotope": "17O", "quadrupole_coupling_size_MHz": 6.83, "highest_NQR_line_MHz": 2.03}, "O4": {"Vzz_1e21_V_per_m2": 10.6, "asymmetry": 0.12, "isotope": "17O", "quadrupole_coupling_size_MHz": 6.53, "highest_NQR_line_MHz": 1.95}, "O5": {"Vzz_1e21_V_per_m2": 10.3, "asymmetry": 0.57, "isotope": "17O", "quadrupole_coupling_size_MHz": 6.35, "highest_NQR_line_MHz": 1.81}, "O6": {"Vzz_1e21_V_per_m2": 9.47, "asymmetry": 0.42, "isotope": "17O", "quadrupole_coupling_size_MHz": 5.86, "highest_NQR_line_MHz": 1.7}}}, "ground_state": {"method": "r²SCAN+U", "program": "our DFT code", "energy_above_hull_meV_per_atom": 0, "magnetic_order_without_4f_moments": "antiferromagnetic"}, "notes_on_the_results": {"notes": ["In 10²¹ V/m², Vzz comes out as −7.56 (asymmetry 0.73) at Dy. That isn't given as a value, since the 4f electrons are frozen as a round shell, which leaves out their own gradient.", "By Löwdin's projections, Cu's d orbitals hold 9.26 electrons, and dxy + dx²−y² − (dxz + dyz)/2 − dz² is −0.65, with z along the axis of Vzz. These counts move charge from anions to cations, so they compare only between sites with like neighbours, and to about 0.03 electron. A positive imbalance makes Vzz more positive, but uneven p orbitals, which aren't counted, often outweigh it.", "Where the asymmetry is near 1, Vzz's sign and axis say little.", "The remaining notes are on the crystal's structure and ground state.", "The electrons with a U may settle in several states, and this is the lowest that a search found in this cell."]}, "run_times": {"this_property": ["Our DFT code, r²SCAN+U single point with electric field gradients (88 atoms, 32 k-points, spin-polarised): 2.6 min on 32 vCPUs (AMD EPYC).", "Our DFT code, r²SCAN+U single point (88 atoms, 32 k-points, spin-polarised): 2.7 min on 32 vCPUs (AMD EPYC).", "Together these used 2.8 vCPU-hours."]}}